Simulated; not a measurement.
{"formula": "K2FeGe3Se8", "space_group": "P2_1", "property": "a calculation that gave no result", "of": "relaxed structure and ground state", "method": {"name": "r²SCAN-L", "program": "VASP 6.6.1", "in_general": "The crystal is relaxed with density functional theory in VASP, a plane-wave PAW code, using r²SCAN-L, a meta-GGA functional that takes the density's Laplacian in place of the orbitals' kinetic energy, with spin. DFT starts from a learned potential's guess (PET-MAD or PET-OMat) where that lies near the starting structure, and from the starting structure too where the guess goes far. A few collinear magnetic orders are tried wherever a moment survives, and the relaxation keeps the starting symmetry unless such an order lowers it. All this is at 0 K, for perfectly ordered crystals, without zero-point energy, spin–orbit coupling, a Hubbard U or long-range dispersion forces. VASP gives the energies, forces and stresses, and our own optimiser moves the atoms and the cell, with the stress corrected for the finite cutoff. With moments it converges badly in VASP at these settings. In our tests on 16 small magnets a tenth of its runs failed, and only four crystals had a result after four or more hours on 16 CPUs. Four elements that it doesn't take here converged in it to energies that seem too low by over 0.1 eV per atom, and a compound could do the same."}, "notes": ["Its times may leave out other runs that it had begun."], "structure": {"relaxed_in": null, "starting_structure": "a calculated one from the Materials Project", "before_relaxation": {"space_group": "P2_1", "cell": {"a": 7.582, "b": 12.625, "c": 17.846, "beta": 95.96}, "sites": [["K", "2a", 0.2229, 0, 0.0796], ["K", "2a", 0.2371, 0.6272, 0.5769], ["K", "2a", 0.2416, 0.6771, 0.2055], ["K", "2a", 0.258, 0.961, 0.6949], ["Fe", "2a", 0.0072, 0.3177, 0.0915], ["Fe", "2a", 0.4475, 0.8212, 0.3933], ["Ge", "2a", 0.0466, 0.2978, 0.5969], ["Ge", "2a", 0.2521, 0.2724, 0.9267], ["Ge", "2a", 0.2663, 0.2475, 0.2649], ["Ge", "2a", 0.2718, 0.3609, 0.4273], ["Ge", "2a", 0.3112, 0.3852, 0.7688], ["Ge", "2a", 0.4876, 0.8374, 0.8935], ["Se", "2a", 0.0084, 0.8927, 0.5247], ["Se", "2a", 0.0278, 0.1772, 0.1863], ["Se", "2a", 0.0289, 0.7333, 0.034], ["Se", "2a", 0.0569, 0.4449, 0.6875], ["Se", "2a", 0.2132, 0.6924, 0.3937], ["Se", "2a", 0.2235, 0.943, 0.8922], ["Se", "2a", 0.2246, 0.4322, 0.2998], ["Se", "2a", 0.2452, 0.4403, 0.0973], ["Se", "2a", 0.2774, 0.1991, 0.8014], ["Se", "2a", 0.2897, 0.4571, 0.894], ["Se", "2a", 0.2993, 0.1762, 0.3925], ["Se", "2a", 0.3161, 0.1976, 0.6], ["Se", "2a", 0.4106, 0.922, 0.2736], ["Se", "2a", 0.4441, 0.7281, 0.7779], ["Se", "2a", 0.4829, 0.9402, 0.5033], ["Se", "2a", 0.4987, 0.2022, 0.0069]]}}, "notes_on_the_results": {"notes": ["It was stopped before it finished."]}, "run_times": {"this_calculation": ["The learned potential PET-OMat, first guess at the structure, which DFT may not use (56 atoms): 21 s on 4 vCPUs (AMD EPYC).", "VASP, r²SCAN-L single point, 8 runs (56 atoms, light settings): from 31 min (6 k-points) to 4.0 h (6 k-points, spin-polarised) on 16 vCPUs, summing to 20 h.", "VASP, r²SCAN-L single point, 4 runs (56 atoms, 16 k-points, spin-polarised): 6.8 to 10 h each on 32 vCPUs, summing to 35 h.", "The learned potential PET-OMat, finite-difference Hessian to precondition DFT's relaxation, 2 runs (56 atoms): 30 s each on 4 vCPUs (AMD EPYC).", "VASP, r²SCAN-L relaxation, 2 runs (56 atoms, spin-polarised): 6.9 h (4 k-points, 6 steps) and 8.6 h (8 k-points, 7 steps) on 32 vCPUs.", "VASP, r²SCAN-L single point, unfinished (56 atoms, 32 k-points, spin-polarised): 10 h on 32 vCPUs (AMD EPYC).", "VASP, r²SCAN-L single point with band energies, unfinished (56 atoms, 16 k-points, spin-polarised): 10 h on 32 vCPUs (AMD EPYC).", "Together these used 2571 vCPU-hours."]}}